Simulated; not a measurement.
{"formula": "Rb2K2ZnSb2", "space_group": "R-3m", "property": "spin–orbit splittings at the band edges", "method": {"name": "r²SCAN with spin–orbit coupling", "program": "dft", "known_error": "In our tests on 11 semiconductors with no atom heavier than tellurium, r²SCAN's split-off energies were typically 5% under the measured ones (in Carrier and Wei, arXiv:cond-mat/0403409), while its gaps are usually too narrow, and its spin splittings have had only one test against measurement (Sakano et al., arXiv:1205.3005)."}, "notes": ["The bands, and so the gap, were made self-consistent with spin–orbit coupling, with no atom moved.", "The crystal has an inversion, which with time reversal keeps every level twofold, so no band's spins are split.", "The remaining notes are on the crystal's structure and ground state.", "Without spin–orbit coupling, a narrow gap in r²SCAN+rVV10 of a compound of Sb, Te, Hg or Tl can be too wide as well as too narrow.", "With spin–orbit coupling a gap in r²SCAN+rVV10 is usually too narrow, so it needn't be nearer the real one than the gap without."], "structure": {"cell": {"a": 6.029, "c": 29.628}, "sites": [["Rb", "6c", 0, 0, 0.2074], ["K", "6c", 0, 0, 0.3781], ["Zn", "3a", 0, 0, 0], ["Sb", "6c", 0, 0, 0.0832]], "relaxed_in": "r²SCAN+rVV10", "starting_structure": "a calculated one from the Open Quantum Materials Database"}, "values": {"r²SCAN_gap_without_the_coupling_eV": 1.24, "r²SCAN_gap_with_the_coupling_eV": 1.12, "valence_top_at": "Γ", "conduction_bottom_at": "Γ", "valence_spin_splitting_meV": 0, "valence_spin_splitting_coefficient_α_eV_Å": 0, "conduction_spin_splitting_meV": 0, "conduction_spin_splitting_coefficient_α_eV_Å": 0}, "ground_state": {"method": "r²SCAN+rVV10", "program": "dft", "energy_above_hull_meV_per_atom": 25, "magnetic_order": "none"}, "notes_on_the_results": {"notes": ["Without the coupling, neither edge is a threefold level that lies clear of the other bands, so no split-off energy is given."]}, "run_times": {"this_property": ["r²SCAN single point, 2 runs (7 atoms): 9 s (32 k-points) and 11 s (108 k-points) on 4 vCPUs (Intel Xeon).", "r²SCAN single point with band energies, 3 runs (7 atoms, 32 k-points): from 9 s (bands at 11 k-points) to 13 s (bands at 40 k-points) on 4 vCPUs (Intel Xeon), summing to 33 s.", "r²SCAN+SOC single point with band energies (7 atoms, 32 k-points, with a search for the band edges over many further k-points): 8 s on 16 vCPUs (Intel Xeon).", "Together these used 5.7 vCPU-minutes."]}}